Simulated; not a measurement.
{"formula": "HgCdO2", "space_group": "R-3m", "property": "point defect", "of": {"defect": "La on Hg's site"}, "method": {"name": "HSE06 supercell at one k-point, with the atoms held where r²SCAN left them after a search in PBEsol, and corrected for its size", "program": "VASP 6.6.1, with our DFT code for the band gap and the permittivities, and pydefect 0.10.1 for the correction"}, "notes": ["Charges from +1 to −1 were calculated, in a supercell of 48 atoms whose images lie 9.6 Å apart. There, at one mean-value k-point, away from Γ, VASP relaxed eight defect structures with PBEsol, and then, with r²SCAN, the best at each charge that the defect held. A relaxation stops, often at its first step in the second functional, once it is predicted to gain under 4 meV more in the first or 8 meV in the second, and that gain is counted. One that runs out of steps may have up to 50 meV left. The size correction (after Kumagai and Oba) uses a static permittivity of 7.4 to 10.5 by axis.", "VASP then ran HSE06 on three of the defect's structures and on the perfect cell, with the atoms held. Those are the states that were stable in r²SCAN or might become so, with any other spin that lay lowest in PBEsol but that neither of the two could hold, and the hybrid hasn't tested any other charge. The valence-band top is the perfect cell's highest level, moved by r²SCAN's step from its k-point to the true top, and the gap of 1.9 eV is HSE06's by our DFT code. These values leave out spin–orbit coupling, which widens the ground state's gap by 0.04 eV.", "Only the nearest neighbours are listed, so longer bonds may be left out.", "The remaining notes are on the crystal's structure and ground state.", "The gap of an oxide of Zn, Cd, In or tetravalent Sn in r²SCAN is often half the real one."], "caution": "Some of these results are doubtful; see the notes after them.", "structure": {"cell": {"a": 3.49, "c": 18.682}, "sites": [["Hg", "3a", 0, 0, 0], ["Cd", "3b", 0, 0, 0.5], ["O", "6c", 0, 0, 0.1057]], "relaxed_in": "r²SCAN", "starting_structure": "a calculated one from the Materials Project"}, "values": {"host_band_gap_eV": 1.92, "stable_charges": [1, 0], "transition_levels": [{"charges": "+1/0", "above_valence_band_eV": 1.68, "below_conduction_band_eV": 0.24}]}, "ground_state": {"method": "r²SCAN", "program": "our DFT code", "energy_above_hull_meV_per_atom": 0, "magnetic_order": "none"}, "notes_on_the_results": {"notes": ["As the Fermi level rises through the gap, the defect's charge goes from +1 to 0. (+1/0) lies 1.68 eV above the valence-band top and 0.24 eV below the conduction-band bottom. No negative state was found to be stable in the gap (though the crossing (0/−1) lies only 0.13 eV inside the conduction band).", "Counting from the valence-band top, the study from r²SCAN's energies, in the same gap, has (+1/0) at 1.50 eV. Not all of that study's levels are settled.", "At a charge of +1, it has 2 O at 2.09 Å, where Hg had 2 O at 1.97 Å, and lies 0.9 Å off the site. At a charge of 0, with one unpaired electron and 57% of the atoms' spin on one Hg and two O, it has 4 O at 2.19 to 2.62 Å, where Hg had 2 O at 1.97 Å, and lies 1.3 Å off the site, and one Hg atom has moved 1.0 Å away from the defect's site.", "Where La has a partly filled d or f shell, its levels are less sure, since its structures and spins come from semilocal functionals, and a hybrid too can misplace such a shell. At a charge of −1 the extra electrons spread widely from each of the search's usual starting structures that settled in PBEsol, whose conduction band lies too low. So two distorted starting structures were relaxed again at a k-point where that band lies 0.75 eV higher. None gave a settled structure with those electrons localised in the gap. A DX centre isn't ruled out."], "on_the_method": {"known_error": "Twenty donors' levels were 0.13 eV from measured ones on average, but the eight deeper than 0.1 eV were 0.3 off and the worst 1.2."}}, "run_times": {"this_property": ["Our DFT code, HSE06 single point (4 atoms, 256 k-points): 15 s on 16 vCPUs (AMD EPYC).", "Our DFT code, r²SCAN single point with band energies (4 atoms, 432 k-points, bands at 4 k-points): 5 s on 4 vCPUs (AMD EPYC).", "Our DFT code, r²SCAN DFPT Γ-point phonons, permittivity and Born charges with their ground state (4 atoms, 432 k-points, 1,372-point k-mesh for the density and further k-points of its own for the field's response): 41 s on 16 vCPUs (AMD EPYC).", "pydefect, finite-size charge corrections, 9 runs: 2 s each on 4 vCPUs (AMD EPYC), summing to 18 s.", "Its runs, timed or not, include those on the perfect crystal, and the semilocal search for the defect's structures."]}}